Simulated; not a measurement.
{"formula": "WMoSe4", "space_group": "P-6m2", "property": "point defect", "of": {"defect": "Mo on W's site"}, "method": {"name": "r²SCAN+rVV10 supercell at one k-point, searched from several starting structures in PBEsol, corrected for its size, and set against HSE06's band edges", "program": "VASP 6.6.1, with our DFT code for the band edges and the permittivity, and pydefect 0.10.1 for the correction", "known_error": "This sort of defect wasn't checked systematically, but donors' levels deeper than 0.1 eV were 0.4 eV from measured ones on average, and anion vacancies' 0.6 eV; formation energies were 0.5 eV off for Schottky and Frenkel pairs, nearly all in halides, and a like calculation of neutral oxygen vacancies was 0.8 eV off."}, "notes": ["Charges from +2 to −2 were calculated, in a supercell of 54 atoms whose images lie 9.9 Å apart. There, at one mean-value k-point, away from Γ, VASP relaxed 13 defect structures with PBEsol, and then, with r²SCAN+rVV10, the best at each charge that the defect held. A relaxation stops, often at its first step in the second functional, once it is predicted to gain under 4 meV more in the first or 8 meV in the second, and that gain is counted. One that runs out of steps may have up to 50 meV left. The size correction (after Kumagai and Oba) uses a static permittivity of 6.6 to 15.5 by axis.", "Where Mo has a partly filled d or f shell, its levels are less sure, since r²SCAN misplaces such a shell.", "An electron that might trap itself beside it wasn't sought. Only the nearest neighbours are listed, so longer bonds may be left out."], "caution": "The crystal's structure or ground state is in some doubt; see the notes after the results.", "values": {"host_band_gap_eV": 1.42, "stable_charges": [0], "transition_levels": [], "formation_energy_with_fermi_level_at_valence_band_top_eV": {"0": -0.06}, "formation_energy_with_fermi_level_in_mid_gap_eV": -0.06, "growth_for_these_energies": {"favours_the_defect": "most", "chemical_potentials_from_elements_at_0_K_eV": {"Mo": -0.41, "W": 0.0}, "in_equilibrium_with": ["solid MoSe₂ from the Materials Project"]}}, "structure": {"cell": {"a": 3.305, "c": 13.125}, "sites": [["W", "1a", 0, 0, 0], ["Mo", "1d", "1/3", "2/3", 0.5], ["Se", "2h", "1/3", "2/3", 0.1267], ["Se", "2i", "2/3", "1/3", 0.3737]], "relaxed_in": "r²SCAN+rVV10", "starting_structure": "a calculated one from the Open Quantum Materials Database"}, "ground_state": {"method": "r²SCAN+rVV10", "program": "our DFT code", "energy_above_hull_meV_per_atom": 3, "magnetic_order": "none"}, "notes_on_the_results": {"notes": ["Aligned by the mean electrostatic potential, HSE06's valence-band top lies 0.20 eV below r²SCAN+rVV10's, and its conduction-band bottom 0.19 eV above r²SCAN+rVV10's, whose gap is 1.03 eV with the supercell's settings. These values leave out spin–orbit coupling, which narrows the ground state's gap by 0.07 eV. Unless it is said below, a deep level stays put while those edges move, so its depth changes by that edge's shift.", "The defect is neutral at every Fermi level, with no level in the gap.", "At a charge of 0, it has 6 Se at 2.53 Å, where W had 6 Se at 2.53 Å.", "These energies put the crystal 3 meV per atom above its competing phases of other formulas, which is within the functional's error, so it is taken as level with them, which narrows the chemical potentials' range or fixes them.", "When neutral it costs about nothing, so it mixes freely with the host.", "The remaining notes are on the crystal's structure and ground state.", "The crystal's relaxation began in space group Amm2 with 6 atoms in the primitive cell, and ended within 0.03 Å of the higher symmetry of space group P-6m2.", "At its size, the gap in r²SCAN+rVV10 is typically 20 to 40% too narrow, by our tests, and can be under half the real one."]}, "run_times": {"this_property": ["Our DFT code, r²SCAN single point, 2 runs (6 atoms): 6 s (96 k-points) and 13 s (363 k-points) on 4 vCPUs (AMD EPYC).", "Our DFT code, r²SCAN single point with band energies, 4 runs (6 atoms): from 12 s (96 k-points, bands at 131 k-points) to 16 s (96 k-points, bands at 56 k-points) on 4 vCPUs (AMD EPYC), summing to 55 s.", "Our DFT code, HSE06 single point with band energies (6 atoms, 128 k-points, bands at 4 k-points): 72 s on 16 vCPUs (AMD EPYC).", "Our DFT code, r²SCAN DFPT Γ-point phonons, permittivity and Born charges with their ground state (6 atoms, 200 k-points, further k-points of its own for the field's response): 44 s on 16 vCPUs (AMD EPYC).", "pydefect, finite-size charge corrections, 12 runs: 2 to 3 s each on 4 vCPUs (Intel Xeon), summing to 25 s.", "Its runs, timed or not, include those on the perfect crystal, and any on an element, but not those behind its hull of competing phases."]}}